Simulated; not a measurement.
{"formula": "Ca3Mg2Pt3In", "space_group": "Amm2", "property": "electric field gradients and quadrupole couplings", "method": {"name": "r²SCAN", "program": "dft", "known_error": "These runs use's own PAW data, which differ from the ground state's."}, "notes": ["The gradients are for atoms at rest. Vzz is the tensor's principal value of largest size. A coupling is the size of eQVzz/h, for the isotope's tabulated quadrupole moment Q (Stone, IAEA, INDC(NDS)-0833, 2021). A site's number counts its element's sites in the structure's order.", "Spin–orbit coupling is left out, which can move the gradients at and beside Pt and In. In our tests it moved some heavy elements' by next to nothing, and Bi's in Bi₂Se₃ by over half."], "caution": "Some of these results are doubtful; see the notes after them.", "values": {"sites": {"Ca1": {"Vzz_1e21_V_per_m2": -0.71, "asymmetry": 0.66, "isotope": "43Ca", "quadrupole_coupling_size_MHz": 0.7, "highest_NQR_line_MHz": 0.143}, "Ca2": {"Vzz_1e21_V_per_m2": -1.37, "asymmetry": 0.13, "isotope": "43Ca", "quadrupole_coupling_size_MHz": 1.35, "highest_NQR_line_MHz": 0.289}, "Mg": {"Vzz_1e21_V_per_m2": -0.7, "asymmetry": 0.78, "isotope": "25Mg", "quadrupole_coupling_size_MHz": 3.37, "highest_NQR_line_MHz": 0.923}, "Pt1": {"Vzz_1e21_V_per_m2": 6.33, "asymmetry": 0.54, "Vzz_axis": "along b"}, "Pt2": {"Vzz_1e21_V_per_m2": 17.5, "asymmetry": 0.56, "Vzz_axis": "along a"}, "In": {"Vzz_1e21_V_per_m2": -4.32, "asymmetry": 0.83, "isotope": "115In", "quadrupole_coupling_size_MHz": 80.7, "highest_NQR_line_MHz": 12.7}}}, "structure": {"cell": {"a": 4.238, "b": 12.652, "c": 7.329}, "sites": [["Ca", "2a", 0, 0, 0], ["Ca", "4d", 0, 0.2058, 0.3788], ["Mg", "4e", 0.5, 0.1224, 0.7097], ["Pt", "2a", 0, 0, 0.5886], ["Pt", "4e", 0.5, 0.1687, 0.0844], ["In", "2b", 0.5, 0, 0.3376]], "relaxed_in": "r²SCAN", "starting_structure": "a calculated one, made by putting other elements into a structure from the Materials Project or the Crystallography Open Database and relaxing it with the learned potential PET-OMat"}, "ground_state": {"method": "r²SCAN", "program": "dft", "energy_above_hull_meV_per_atom": 11, "magnetic_order": "none"}, "notes_on_the_results": {"notes": ["At Pt1, a coarser mesh of k-points changes the gradient by 21%.", "By Löwdin's projections in the DFT code, Pt1's d orbitals hold 9.31 electrons, and dxy + dx²−y² − (dxz + dyz)/2 − dz² is −0.06, with z along the axis of Vzz; Pt2's d orbitals hold 9.30 electrons, and dxy + dx²−y² − (dxz + dyz)/2 − dz² is −0.02, with z along the axis of Vzz. These counts move charge from anions to cations, so they compare only between sites with like neighbours, and to about 0.03 electron. A positive imbalance makes Vzz more positive, but uneven p orbitals, which aren't counted, often outweigh it.", "The gradient at Pt1 and Pt2 is what is left of large parts that cancel.", "At Ca1, Ca2, Mg and In, a coarser mesh of k-points may change the gradient by up to a quarter, or by 0.04 × 10²¹ V/m² where it is small.", "We haven't compared a gradient at Pt1 and Pt2 with measurement, so the known error doesn't cover it.", "Where the asymmetry is near 1, Vzz's sign and axis say little."]}, "run_times": {"this_property": ["r²SCAN single point with electric field gradients (9 atoms, 2,299 k-points): 95 s on 4 vCPUs (AMD EPYC).", "r²SCAN single point with electric field gradients on a coarser k-mesh as a check (9 atoms, 960 k-points): 1.8 min on 4 vCPUs (Intel Xeon).", "r²SCAN single point (9 atoms, 448 k-points): 42 s on 4 vCPUs (AMD EPYC).", "Together these used 16 vCPU-minutes."]}}